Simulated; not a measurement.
{"formula": "SrCuIrO5", "space_group": "C2/c", "property": "relaxed structure and formation energy", "method": {"name": "r²SCAN+U (U = 3 eV on Cu)", "program": "our DFT code", "known_error": "On oxides, oxysalts and halides of mono- and divalent Cu in our tests, each left out of the fit of its elements' energies, it missed measured formation enthalpies by 0.02 eV per atom on average. Its competing phases and elements may have used any of our builds. Put on one zero, their energies agreed within 0.13 meV per atom in nine of ten, but about one magnetic run in fifty ended in another state."}, "notes": ["The values with spin–orbit coupling rest on a further run, with no atom moved and the spins started along c. All the others leave it out. In our tests on six compounds, our DFT code and VASP differed by 0.01 eV per atom on average in the coupling's effect on the formation energy.", "The hull is built from a list of measured and predicted phases of these elements, in the same method. Most of those were relaxed by a learned potential and then loosely by DFT, which in a few left the potential's cell as it was.", "The energies of the metals with a U, and of O₂, F₂ and Cl₂, each have a shift that is fitted to measured formation enthalpies.", "A label such as O1 counts that element's sites, in the structure's order.", "The formation energy is relative to fcc Sr (ferromagnetic in r²SCAN, unlike the real metal; the moments lower that metal by about 8 meV per Sr atom), Cu's fitted energy, fcc Ir and O₂'s fitted energy.", "Our list of phases has no other structure of this formula, so none was compared.", "The magnetic orders were compared without spin–orbit coupling, which is strong on Ir, and can change which is lowest.", "r²SCAN+U can choose the wrong magnetic order, or give one to a crystal that really has none."], "caution": "Some of these results are doubtful; see the notes after them.", "structure": {"cell": {"a": 6.268, "b": 9.451, "c": 7.223, "beta": 108.06}, "sites": [["Sr", "4e", 0, 0.339, 0.25], ["Cu", "4e", 0, 0.6825, 0.25], ["Ir", "4a", 0, 0, 0], ["O", "4e", 0, 0.0732, 0.25], ["O", "8f", 0.0848, 0.188, 0.5892], ["O", "8f", 0.1894, 0.4486, 0.9444]], "relaxed_in": "r²SCAN+U (U = 3 eV on Cu)", "before_relaxation": {"source": "a calculated one from the Alexandria database", "space_group": "C2/c", "cell": {"a": 6.737, "b": 9.512, "c": 7.31, "beta": 113.06}, "sites": [["Sr", "4e", 0, 0.336, 0.25], ["Cu", "4e", 0, 0.6904, 0.25], ["Ir", "4a", 0, 0, 0], ["O", "4e", 0, 0.0732, 0.25], ["O", "8f", 0.0972, 0.1898, 0.5965], ["O", "8f", 0.2039, 0.4443, 0.9229]]}}, "values": {"formation_energy_eV_per_atom": -1.449, "energy_above_hull_meV_per_atom": 49, "band_gap_eV": 0.0, "states_at_fermi_level_per_eV_per_atom": 0.04, "unenhanced_sommerfeld_coefficient_mJ_per_K2_per_mol_of_atoms": 0.1, "density_g_per_cm3": 6.91, "volume_Å3_per_atom": 12.71, "magnetic_order": "antiferromagnetic", "kind_of_order_is_decided_in_this_method": true, "net_moment_μB_per_formula_unit": 0.0, "formation_energy_with_spin_orbit_eV_per_atom": -1.46, "band_gap_with_spin_orbit_eV": 0.0, "states_at_fermi_level_with_spin_orbit_per_eV_per_atom": 0.12, "dimensions_of_bonding": 3, "is_polar": false, "nearest_neighbours_Å": {"Cu–O": 1.87, "Ir–O": 1.91, "Sr–O": 2.51}, "neighbours": {"Sr": "9 O at 2.51 to 3.00 Å", "Cu": "4 O (2 at 1.87 and 2 at 1.97 Å) [CuO₄, with angles of 98, 101, 102 and 129°]", "Ir": "6 O (2 at 1.91, 2 at 1.92 and 2 at 1.93 Å) [IrO₆ octahedron, angles 84 to 96°]", "O1": "2 Ir at 1.93 Å (138° apart) and 1 Sr at 2.51 Å", "O2": "1 Cu at 1.87 Å, 1 Ir at 1.91 Å (Cu–O–Ir 136°) and 2 Sr at 2.51 and 2.74 Å", "O3": "1 Ir at 1.92 Å, 1 Cu at 1.97 Å (Ir–O–Cu 131°) and 2 Sr at 2.53 and 3.00 Å"}, "shortest_distances_of_other_pairs_Å": {"Sr–Cu": 3.25, "Sr–Ir": 3.45, "Cu–Ir": 3.5, "Ir–Ir": 3.61}, "lowest_mixture_of_other_formulas": [{"formula": "Sr4Ir6O19", "space_group": "I23", "share_of_atoms": 0.362, "formation_energy_eV_per_atom": -1.657, "structure_is_from": "Alexandria"}, {"formula": "Sr3Ir2O9", "space_group": "Cm", "share_of_atoms": 0.35, "formation_energy_eV_per_atom": -1.985, "structure_is_from": "our own calculations"}, {"formula": "CuO", "space_group": "C2/c", "share_of_atoms": 0.25, "formation_energy_eV_per_atom": -0.813, "structure_is_from": "the Materials Project"}, {"formula": "O2", "share_of_atoms": 0.037}], "energy_above_that_mixture_meV_per_atom": 49}, "notes_on_the_results": {"notes": ["DFT reaches this structure both by itself and after a learned potential has taken the relaxation's first steps. No distortion of lower symmetry was looked for, except any that an order of spins or orbitals brings, so the crystal may be unstable against one.", "The states at the Fermi level are averaged over about 0.1 eV. Its bands overlap so little that this average may be what gives it most of them, so they and the Sommerfeld coefficient are only rough.", "Through its 9 O, Sr shares edges with 4 Sr, 3 Cu and 4 Ir, and corners with 2 Cu and 2 Ir. Through its 4 O, Cu shares edges with 3 Sr, and corners with 2 Sr and 4 Ir. Through its 6 O, Ir shares edges with 4 Sr, and corners with 2 Sr, 4 Cu and 2 Ir (Ir–O–Ir 138°).", "Occupations of the d shells' natural orbitals, out of 1 for each spin, with U = 3 eV on Cu: Cu, majority 0.99 × 4, 0.97 and minority 0.99 × 2, 0.98, 0.97, 0.42.", "The electrons with a U may settle in several states, and this is the lowest that a search found in this cell.", "Any gap is under 0.05 eV, as the valence and conduction bands touch or nearly do.", "With spin–orbit coupling any gap is at most 0.02 eV.", "The crystal comes out as a metal with its U, which suits insulators: a U favours moments, and an order of charges or orbitals that would open a gap can be missed."]}, "run_times": {"relaxation_and_ground_state": ["The learned potential PET-MAD, first guess at the structure, which DFT may not use (16 atoms): 16 s on 4 vCPUs (AMD EPYC).", "Our DFT code, r²SCAN+U single point, 9 runs: from 20 s (32 atoms, 12 k-points, spin-polarised, light settings) to 31 s (16 atoms, 45 k-points, spin-polarised) on 4 vCPUs (AMD EPYC), summing to 3.9 min.", "Our DFT code, r²SCAN+U single point, 21 runs (spin-polarised): from 11 s (16 atoms, 144 k-points, light settings) to 1.9 min (32 atoms, 240 k-points) on 16 vCPUs (AMD EPYC), summing to 14 min.", "Our DFT code, r²SCAN+U search for the lowest filling of the orbitals, 4 runs (spin-polarised, light settings): from 47 s (32 atoms, 8 k-points) to 1.8 min (16 atoms, 18 k-points) on 4 vCPUs (AMD EPYC), summing to 5.5 min.", "Our DFT code, r²SCAN+U relaxation, 8 runs (spin-polarised): from 11 s (16 atoms, 84 k-points, 2 steps) to 74 s (32 atoms, 48 k-points, 8 steps) on 16 vCPUs (AMD EPYC), summing to 5.9 min.", "Our DFT code, r²SCAN+U single point with band energies, 2 runs (32 atoms, 240 k-points, spin-polarised): 82 s (bands at 16 k-points) and 2.2 min (bands at 198 k-points) on 16 vCPUs (AMD EPYC).", "Our DFT code, r²SCAN+U single point with density of states (32 atoms, 48 k-points, 384-point k-mesh for the density of states, spin-polarised): 65 s on 16 vCPUs (AMD EPYC).", "Our DFT code, r²SCAN+U+SOC single point with density of states (32 atoms, 48 k-points, 384-point k-mesh for the density of states): 18 min on 32 vCPUs (AMD EPYC).", "Our DFT code, r²SCAN+U+SOC single point with band energies (32 atoms, 48 k-points, bands at 14 k-points): 6.8 min on 16 vCPUs (AMD EPYC).", "Together these used 18 vCPU-hours."]}}